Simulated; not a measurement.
{"formula": "SiAs4Se8", "space_group": "F-43m", "property": "lattice thermal conductivity", "of": {"temperature_K": 300}, "method": {"name": "the phonons' Boltzmann equation with three-phonon, four-phonon and isotope scattering, and wave-like tunnelling between branches, on forces from r²SCAN+rVV10", "program": "The DFT code, phono3py 4.13 and FourPhonon 1.3, with our own scripts for the force constants", "known_error": "In our test of r²SCAN near 300 K on 7 crystals with such strongly damped phonons, it was typically a factor of 1.4 from the measured value, and mostly too low."}, "notes": ["The crystal is taken as perfectly ordered, and any mixing of its elements on one kind of site, as in a solid solution, would usually lower the conductivity, and greatly if their masses differ widely.", "The conductivity is a mean over directions, for the perfect lattice as it is at 0 K, whether or not that survives to this temperature.", "The force constants were fitted to the forces in 60 randomly displaced supercells, with Born charges found by perturbation theory with r²SCAN.", "The strongest bonds set the cubic forces' share, which says little of a loosely held atom.", "The carriers' medians are weighted by the heat that each mode carries, and that of the free path needn't be the product of the other two. These medians follow whichever modes still carry the heat, so more scattering can raise them.", "Branches are counted from the lowest at each wavevector.", "The phonons' mesh has 729 wavevectors, and a listed mode's share of the heat is that of all its equivalent wavevectors together. The modes nearest Γ also stand for the longer waves that the mesh misses, so their shares, and those of the lowest frequencies, depend on the mesh.", "Tunnelling between branches is in the conductivity, and is left out of the shares of the heat and of the medians.", "The grains' walls are taken to scatter every phonon.", "An element's sites are numbered in the order in which the structure lists them.", "Wavevectors q are in the reciprocal axes of the conventional cell."], "caution": "Some of these results are doubtful; see the notes after them.", "structure": {"cell": {"a": 10.911}, "sites": [["Si", "4a", 0, 0, 0], ["As", "16e", 0.3853, 0.3853, 0.3853], ["Se", "16e", 0.1207, 0.1207, 0.1207], ["Se", "16e", 0.6193, 0.6193, 0.6193]], "relaxed_in": "r²SCAN+rVV10", "starting_structure": "a calculated one from the Open Quantum Materials Database"}, "values": {"conductivity_W_per_m_K": 0.87, "isotopically_pure_conductivity_W_per_m_K": 0.88, "conductivity_in_100_nm_grains_W_per_m_K": 0.73, "frequency_below_which_heat_is_carried_in_100_nm_grains_cm-1": {"50%": 31, "90%": 89}, "percent_of_heat_by_the_lowest_three_branches_in_100_nm_grains": 73, "lattice_thermal_diffusivity_mm2_per_s": 0.56, "isochoric_heat_capacity_MJ_per_m3_K": 1.57, "heat_carriers": {"median_free_path_nm": 15, "median_speed_km_per_s": 1.5, "median_lifetime_ps": 8.3, "percent_of_heat_capacity_that_carries_half_the_heat": 0.85}, "frequency_below_which_heat_is_carried_cm-1": {"50%": 26, "90%": 81}, "percent_of_heat_by_frequency_cm-1": {"0 to 20": 22, "20 to 40": 52, "40 to 60": 11, "60 to 80": 4, "80 to 100": 4, "100 to 120": 3, "over 120": 4}, "percent_of_heat_by_branch": {"1": 26, "2": 25, "3": 27, "4": 2, "5": 0, "6": 7, "7 to 39": 12}, "modes_that_carry_the_most_heat": [{"branch": 3, "at": "q = (1/9, 1/9, 1/9)", "equivalent_wavevectors": 8, "frequency_cm-1": 20, "speed_km_per_s": 3.3, "lifetime_ps": 34, "percent_of_heat": 14.0}, {"branch": 1, "at": "q = (4/9, 2/9, 0)", "equivalent_wavevectors": 24, "frequency_cm-1": 22, "speed_km_per_s": 1.5, "lifetime_ps": 20, "percent_of_heat": 3.4}, {"branch": 1, "at": "q = (1/3, 1/9, 1/9)", "equivalent_wavevectors": 24, "frequency_cm-1": 16, "speed_km_per_s": 1.5, "lifetime_ps": 19, "percent_of_heat": 3.3}, {"branch": 2, "at": "q = (2/9, 0, 0)", "equivalent_wavevectors": 6, "frequency_cm-1": 10, "speed_km_per_s": 1.5, "lifetime_ps": 58, "percent_of_heat": 3.3}, {"branch": 1, "at": "q = (2/9, 0, 0)", "equivalent_wavevectors": 6, "frequency_cm-1": 10, "speed_km_per_s": 1.5, "lifetime_ps": 58, "percent_of_heat": 3.3}, {"branch": 2, "at": "q = (1/3, 1/9, 1/9)", "equivalent_wavevectors": 24, "frequency_cm-1": 17, "speed_km_per_s": 1.7, "lifetime_ps": 14, "percent_of_heat": 3.2}, {"branch": 3, "at": "q = (2/9, 0, 0)", "equivalent_wavevectors": 6, "frequency_cm-1": 22, "speed_km_per_s": 3.1, "lifetime_ps": 12, "percent_of_heat": 3.0}, {"branch": 3, "at": "q = (1/3, 1/9, 1/9)", "equivalent_wavevectors": 24, "frequency_cm-1": 36, "speed_km_per_s": 2.8, "lifetime_ps": 4.0, "percent_of_heat": 2.5}], "heat_capacity_weighted_anharmonic_linewidth_percent_of_frequency": 6.8, "cubic_forces_at_classical_thermal_displacements_percent_of_harmonic": 18, "four_phonon_percent_of_heat_carrying_phonons_scattering": 11, "tunnelling_percent_of_conductivity": 23}, "ground_state": {"method": "r²SCAN+rVV10", "program": "dft", "energy_above_hull_meV_per_atom": 49, "magnetic_order": "none"}, "notes_on_the_results": {"notes": ["The conductivity would be 10% higher without four-phonon scattering, and 1% lower in the relaxation-time approximation.", "Our own correction for the longest sound waves, which phono3py's mesh samples poorly, gives 10% of the conductivity.", "Tunnelling isn't calculated again for the mean values without four-phonon scattering, with one isotope of each element and in grains, but is held at 0.20 W/(m K).", "By the fitted force constants, the lowest optical mode at Γ is 50 cm⁻¹, with 74% of its kinetic energy on As and 26% on Se (24% on Se2); and the lowest mode of the waves that double the cell, at X, is 35 cm⁻¹, moving the atoms mostly across the wavevector, with 83% of its kinetic energy on As and 17% on Se (12% on Se2). Under 40 cm⁻¹ the fit can be off by tens of cm⁻¹, and can hide a weak instability.", "At 300 K its phonons are strongly damped. Heat then also shifts their frequencies, which is left out, and can change the value by a third or more.", "A separate calculation of its harmonic spectrum, by frozen waves, found no imaginary mode at its own wavevectors.", "The remaining notes are on the crystal's structure and ground state.", "At its size, the gap in r²SCAN+rVV10 is typically 20 to 40% too narrow, by our tests, and can be under half the real one."]}, "run_times": {"this_property": ["Drawing of randomly displaced supercells: 1 s on 4 vCPUs (AMD EPYC).", "r²SCAN+rVV10 single point, 64 runs: from 14 s (39 atoms, 12 k-points) to 2.4 min (65 atoms, 9 k-points) on 16 vCPUs, summing to 35 min.", "r²SCAN DFPT permittivity and Born charges with their ground state (13 atoms, 4×4×4 k-mesh, 6×6×6 k-mesh for the density and further k-points of its own for the field's response): 38 s on 16 vCPUs (AMD EPYC).", "phono3py and FourPhonon, phonon Boltzmann transport with three-phonon scattering and randomly sampled four-phonon processes, after a fit of force constants to given forces (13 atoms, 729 three-phonon q-points): 70 s on 16 vCPUs (AMD EPYC).", "Together these used 9.8 vCPU-hours."]}}